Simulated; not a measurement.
{"formula": "Na2CeNpN4", "space_group": "P2/m", "property": "refractive index and optical absorption", "method": {"name": "r²SCAN by independent particles, moved to HSE06's gap, without excitons, local fields, phonons or spin–orbit coupling", "program": "dft", "known_error": "We have no test on magnets, and in our tests on 54 other crystals with direct gaps over 1.2 eV, it missed the refractive index measured below the gap by 3% on average."}, "notes": ["In a magnet one shift for all transitions is crude, and those within an ion's own shell, which colour many such crystals, are missing. With Np, spin–orbit coupling could lower the edge by anything from almost nothing to about 1.2 eV, and no value from this spectrum is corrected for that. If p, d or f levels of Np form a band edge, spin–orbit coupling mixes them, which can brighten a weak or forbidden transition, though not one that parity forbids, and can shrink the spread between polarisations. r²SCAN misplaces the f levels of Ce and Np, so the transitions from or to them are unreliable.", "Spin–orbit coupling, which is left out, splits a partly filled f shell, and may change the gap and this spectrum markedly.", "The onsets share the error of HSE06's gap. We have no test on such magnets, and in our tests on four magnetic dioxides of actinides HSE06 missed the measured gap by 0.3 eV on average.", "The remaining notes are on the crystal's structure and ground state.", "A partly filled 5f shell has several states in r²SCAN, and a calculation can end in one that is up to 0.1 eV per atom above the lowest, with another gap and another ranking of the magnetic orders.", "The ground state's moments on neptunium are the spins alone, without the orbital moments that spin–orbit coupling brings. The real moments on neptunium, and their order, may be quite different, or they may vanish.", "r²SCAN puts the filled 5f levels of neptunium too high and the empty ones too low, so the real gap may be much wider than r²SCAN's.", "With spin–orbit coupling a gap in r²SCAN is usually too narrow, so it needn't be nearer the real one than the gap without.", "r²SCAN can choose the wrong magnetic order, or give one to a crystal that really has none."], "structure": {"cell": {"a": 5.918, "b": 3.551, "c": 6.045, "beta": 109.39}, "sites": [["Na", "1a", 0, 0, 0], ["Na", "1f", 0, 0.5, 0.5], ["Ce", "1e", 0.5, 0.5, 0], ["Np", "1g", 0.5, 0, 0.5], ["N", "2m", 0.3184, 0, 0.7384], ["N", "2n", 0.3113, 0.5, 0.2841]], "relaxed_in": "r²SCAN", "starting_structure": "a calculated one from the Alexandria database"}, "values": {"refractive_index_at_long_wavelengths": 2.63, "electronic_permittivity": 6.9, "refractive_index_at_589_nm": 2.89, "refractive_index_at_589_nm_by_polarisation": {"nearly perpendicular to the bc plane": 2.37, "along b": 3.05, "at 5° from c": 3.2}, "birefringence_at_long_wavelengths": 0.667, "birefringence_at_589_nm": 0.835, "abbe_number": null, "onset_of_direct_absorption_at_1_per_μm_eV": 2.43, "onset_above_band_gap_eV": 0.26, "onset_of_direct_absorption_at_10_per_μm_eV": 2.98, "direct_absorption_at_589_nm_per_μm": 0, "efficiency_of_an_ideal_solar_cell_0.5_μm_thick_by_direct_absorption_percent": 12.5}, "ground_state": {"method": "r²SCAN", "program": "dft", "energy_above_hull_meV_per_atom": 0, "magnetic_order": "antiferromagnetic"}, "notes_on_the_results": {"notes": ["Every transition is moved up by 1.04 eV, which makes the least direct gap 2.17 eV, as in HSE06. That is also its band gap.", "The transition across r²SCAN's least direct gap is forbidden or nearly so: its Kane energy 2|p|²/m is under 0.01 eV. The first transition at that point whose mean Kane energy is 1 eV or more lies 2.54 eV higher.", "Some polarisation reaches 1 per μm at 2.38 eV, and at 2.51 eV all of them do, a spread of 0.13 eV. The first polarisation lies at 49° from c and the last along b, 90° apart.", "Up to 9 eV, the mean ε₂, smoothed by 0.1 eV, has peaks of 8.5 at 4.0 eV and 5.6 at 7.4 eV.", "The mean index rises by 0.2836 from 656 to 486 nm, for an Abbe number of 6.7, which doesn't count, since the crystal absorbs at or near those wavelengths.", "Sunlight (AM1.5G) offers 11.2 mA/cm² above the band gap of 2.17 eV, of which a film 500 nm thick on a mirror, with no reflection at its front, absorbs 7.3. With only the radiative loss of a perfect absorber with that gap, a film's efficiency would be 12.5%."]}, "run_times": {"this_property": ["HSE06 single point with band energies, 2 runs (16 atoms, 36 k-points, bands at 6 k-points, spin-polarised): 3.0 to 7.2 min each on 16 vCPUs.", "PBEsol+U single point, 2 runs (16 atoms, 12 k-points, spin-polarised): 20 to 31 s each on 4 vCPUs (Intel Xeon).", "PBEsol+U search for the lowest filling of the orbitals (16 atoms, 12 k-points, spin-polarised, light settings): 38 s on 4 vCPUs (Intel Xeon).", "r²SCAN single point with independent-particle optics, 2 runs (16 atoms, 160 k-points, spin-polarised): 61 s (1 k-point for the optics, 70 empty bands) and 13 min (99 empty bands, k·p interpolation between the k-points) on 16 vCPUs (Intel Xeon).", "Together these used 6.4 vCPU-hours."]}}